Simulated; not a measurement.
{"formula": "(NH4)2VO(P2O7)", "space_group": "P4bm", "property": "band gap and magnetic moments under pressure", "method": {"name": "r²SCAN+U+rVV10 (U = 1 eV on V), from cells of slightly less and more volume with the shape and atoms relaxed, at 0 K", "program": "dft", "known_error": "In our tests of r²SCAN on nine mostly stiff crystals without moments, the gap's dE/d ln V was on average 1.0 eV from the measured one and its dE/dP 7 meV per GPa, though a soft crystal's error per GPa can be many times that, and those tests say nothing of a magnet's slopes."}, "notes": ["Its molecules, chains or layers are only weakly bound to one another, so the modulus, and any slope per GPa, is rough.", "The remaining notes are on the crystal's structure and ground state.", "r²SCAN+U+rVV10 can choose the wrong magnetic order, or give one to a crystal that really has none.", "A U can give moments to a compound with one d electron that really has none, as it does the metal SrVO₃, and VO₂, whose ions really pair."], "caution": "Some of these results are doubtful; see the notes after them.", "values": {"gap_slope_with_pressure_meV_per_GPa": 8.9, "gap_slope_with_log_volume_eV": -0.39, "least_direct_gap_slope_with_log_volume_eV": -0.39, "log_moment_slope_with_log_volume": 0.07, "hydrostatic_bulk_modulus_GPa": 43.4}, "structure": {"cell": {"a": 8.354, "c": 5.569}, "sites": [["N", "4c", 0.1687, 0.6687, 0], ["H", "4c", 0.1841, 0.6841, 0.1796], ["H", "4c", 0.2457, 0.7457, -0.0909], ["H", "8d", 0.0524, 0.6911, 0.9506], ["V", "2a", 0, 0, 0.4861], ["P", "4c", 0.3714, 0.8714, 0.4971], ["O", "2a", 0, 0, 0.7709], ["O", "2b", 0.5, 0, 0.3991], ["O", "4c", 0.3715, 0.8715, 0.7668], ["O", "8d", 0.076, 0.214, 0.3834]], "relaxed_in": "r²SCAN+U+rVV10 (U = 1 eV on V)", "starting_structure": "a calculated one from the Materials Project"}, "ground_state": {"method": "r²SCAN+U+rVV10", "program": "dft", "energy_above_hull_meV_per_atom": 14, "band_gap_eV": 2.63, "magnetic_order": "antiferromagnetic"}, "notes_on_the_results": {"notes": ["With 2% less and more volume (steps of 0.02 in ln V), and the shape and atoms relaxed, in the same magnetic order, the pressure changes by +0.91 and −0.83 GPa, which is a bulk modulus of 43.4 GPa. Each 1% of volume changes a by 0.09% and c by 0.83%.", "The r²SCAN+U+rVV10 gap changes by +7 meV when squeezed and by −8 meV when stretched, so dE/d ln V is −0.39 eV and dE/dP is 8.9 meV per GPa.", "The gap stays direct, so the least direct gap has nearly the same slope.", "The integral of the spin density's size, which is 0.06 μB per atom, changes by −0.14% when squeezed and by +0.13% when stretched, so d ln m/d ln V is 0.07.", "A small strain leads to a lower energy, so the structure may be unstable, and these results are for it with its symmetry kept.", "A slope of under 1 eV in the volume is within the method's error, so even its sign is unsure."]}, "run_times": {"this_property": ["r²SCAN+U+rVV10 relaxation in a fixed cell, 5 runs (42 atoms, 175 k-points, spin-polarised): from 47 s (2 steps) to 2.0 min (6 steps) on 16 vCPUs (AMD EPYC), summing to 6.8 min.", "r²SCAN+U+rVV10 single point with band energies, 3 runs (42 atoms, 175 k-points, bands at 35 k-points, spin-polarised): 42 to 51 s each on 16 vCPUs (AMD EPYC), summing to 2.3 min.", "Together these used 2.4 vCPU-hours."]}}